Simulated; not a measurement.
{"formula": "Ba3Nb2O7", "space_group": "Cmmm", "property": "electric field gradients and quadrupole couplings", "method": {"name": "r²SCAN+rVV10", "program": "dft", "known_error": "In our tests on 74 crystals, 83 quadrupole couplings of various elements lay typically 10% from the measured ones, and within 25% four times in five, though small ones can be far off."}, "notes": ["The gradients are for atoms at rest. Vzz is the tensor's principal value of largest size. A coupling is the size of eQVzz/h, for the isotope's tabulated quadrupole moment Q (Stone, IAEA, INDC(NDS)-0833, 2021). A site's number counts its element's sites in the structure's order."], "caution": "Some of these results are doubtful; see the notes after them.", "values": {"sites": {"Ba1": {"Vzz_1e21_V_per_m2": 1.92, "asymmetry": 0.44, "isotope": "137Ba", "quadrupole_coupling_size_MHz": 10.9, "highest_NQR_line_MHz": 5.64}, "Ba2": {"Vzz_1e21_V_per_m2": 14.7, "asymmetry": 0.5, "isotope": "137Ba", "quadrupole_coupling_size_MHz": 84.2, "highest_NQR_line_MHz": 43.8}, "Nb": {"Vzz_1e21_V_per_m2": -3.23, "asymmetry": 0.82, "Vzz_axis": "along c (towards a neighbouring O)", "isotope": "93Nb", "quadrupole_coupling_size_MHz": 25.0, "highest_NQR_line_MHz": 3.93}, "O1": {"Vzz_1e21_V_per_m2": -0.23, "asymmetry": 0.69, "isotope": "17O", "quadrupole_coupling_size_MHz": 0.139, "highest_NQR_line_MHz": 0.039}, "O2": {"Vzz_1e21_V_per_m2": 0.61, "asymmetry": 0.61, "isotope": "17O", "quadrupole_coupling_size_MHz": 0.377, "highest_NQR_line_MHz": 0.106}, "O3": {"Vzz_1e21_V_per_m2": 0.7, "asymmetry": 0.59, "isotope": "17O", "quadrupole_coupling_size_MHz": 0.431, "highest_NQR_line_MHz": 0.122}, "O4": {"Vzz_1e21_V_per_m2": -0.72, "asymmetry": 0.37, "isotope": "17O", "quadrupole_coupling_size_MHz": 0.443, "highest_NQR_line_MHz": 0.13}}}, "structure": {"cell": {"a": 4.102, "b": 21.947, "c": 4.018}, "sites": [["Ba", "2a", 0, 0, 0], ["Ba", "4i", 0, 0.1824, 0], ["Nb", "4j", 0, 0.4057, 0.5], ["O", "2c", 0.5, 0, 0.5], ["O", "4i", 0, 0.4056, 0], ["O", "4j", 0, 0.094, 0.5], ["O", "4j", 0, 0.3128, 0.5]], "relaxed_in": "r²SCAN+rVV10", "starting_structure": "a calculated one from the Alexandria database"}, "ground_state": {"method": "r²SCAN+rVV10", "program": "dft", "energy_above_hull_meV_per_atom": 80, "magnetic_order": "none"}, "notes_on_the_results": {"notes": ["At Nb, a coarser mesh of k-points changes the gradient by 6%.", "By Löwdin's projections, Nb's d orbitals hold 3.39 electrons, and dxy + dx²−y² − (dxz + dyz)/2 − dz² is −0.01, with z along the axis of Vzz. These counts move charge from anions to cations, so they compare only between sites with like neighbours, and to about 0.03 electron. A positive imbalance makes Vzz more positive, but uneven p orbitals, which aren't counted, often outweigh it.", "At Ba1, Ba2, O1, O2, O3 and O4, a coarser mesh of k-points may change the gradient by up to a quarter, or by 0.04 × 10²¹ V/m² where it is small.", "Where the asymmetry is near 1, Vzz's sign and axis say little.", "The remaining notes are on the crystal's structure and ground state.", "The crystal lies 80 meV per atom above another structure of this formula, one from OQMD in space group I4/mmm."]}, "run_times": {"this_property": ["r²SCAN+rVV10 single point with electric field gradients, 2 runs (12 atoms): 11 s (528 k-points) and 20 s (1,056 k-points) on 16 vCPUs (AMD EPYC).", "r²SCAN+rVV10 single point (12 atoms, 528 k-points): 15 s on 16 vCPUs (AMD EPYC).", "Together these used 12 vCPU-minutes."]}}